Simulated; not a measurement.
{"formula": "Hf6VBi2", "space_group": "P-62m", "property": "Bader charges", "method": {"name": "r²SCAN, with Bader's analysis of the density", "program": "our DFT code", "known_error": "In our tests on over 100 crystals, our DFT code's and VASP's mean charges of an element differed by 0.01 e in the median, and by about 0.3 e at most, in perchlorates, where our DFT code's match a calculation with all the electrons."}, "notes": ["Sites are numbered by element in the order of the structure's list, and are given only where an element's atoms differ by 0.05 e or more.", "A Bader charge is not an oxidation state: in a salt it's usually smaller, and in an alloy it also counts how the atoms share the space.", "Our own script averages the atoms' charges, and gives any maximum of the density on a bond between two like atoms of a non-metal or metalloid to those atoms.", "Electrons between the atoms, as in an electride, count as an atom's unless the density has a maximum there.", "The values leave out spin–orbit coupling.", "The remaining notes are on the crystal's structure and ground state.", "r²SCAN can give a metal moments that are too large, or that the real one lacks, and can choose the wrong order."], "caution": "The crystal's structure or ground state is in some doubt; see the notes after the results.", "values": {"mean_charges_e": {"Hf": 0.78, "V": -1.4, "Bi": -1.65}, "charges_of_unlike_sites_e": {"Hf1": 0.86, "Hf2": 0.71}, "mean_basin_volumes_Å3": {"Hf": 19.1, "V": 20.1, "Bi": 32.0}}, "structure": {"cell": {"a": 7.819, "c": 3.749}, "sites": [["Hf", "3f", 0.3797, 0, 0], ["Hf", "3g", 0.7604, 0, 0.5], ["V", "1a", 0, 0, 0], ["Bi", "2d", "1/3", "2/3", 0.5]], "relaxed_in": "r²SCAN", "starting_structure": "a calculated one from the Open Quantum Materials Database"}, "ground_state": {"method": "r²SCAN", "program": "our DFT code", "energy_above_hull_meV_per_atom": 55, "magnetic_order": "antiferromagnetic", "kind_of_order_is_decided_in_this_method": false}, "notes_on_the_results": {"notes": ["The remaining notes are on the crystal's structure and ground state.", "The magnetic order is undecided, since the lowest states are too close to rank with confidence.", "In its magnetic order, a distortion strains the crystal by up to 0.7% and shifts atoms by up to 0.07 Å, which is averaged out in the structure that is given."]}, "run_times": {"this_property": ["Our DFT code, r²SCAN single point with Bader charges (18 atoms, 312 k-points, spin-polarised): 6.8 min on 16 vCPUs (Intel Xeon)."]}}